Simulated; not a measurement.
{"formula": "NbV2Rh", "space_group": "P4_2/mmc", "property": "relaxed structure and formation energy", "method": {"name": "r²SCAN", "program": "dft", "known_error": "On alloys and other crystals with few anions or none in our tests, it missed measured formation enthalpies by 0.05 eV per atom and volumes by 1.5% on average. Its competing phases and elements may have used any of our builds. Put on one zero, their energies agreed within 0.13 meV per atom in nine of ten, but about one magnetic run in fifty ended in another state."}, "notes": ["A learned potential took the relaxation's first steps, and DFT finished it. No distortion of lower symmetry was looked for, except any that an order of spins or orbitals brings, so the crystal may be unstable against one.", "The hull is built from a list of measured and predicted phases of these elements, in the same method. Most of those were relaxed by a learned potential and then loosely by DFT, which in a few left the potential's cell as it was.", "In our tests the cohesive energies of 22 transition metals missed by 0.4 eV per atom on average, and a compound carries its elements' errors in proportion.", "The states at the Fermi level are averaged over about 0.1 eV.", "The formation energy is relative to bcc Nb, bcc V and fcc Rh."], "values": {"formation_energy_eV_per_atom": -0.272, "energy_above_hull_meV_per_atom": 77, "cohesive_energy_eV_per_atom": 5.58, "band_gap_eV": 0.0, "states_at_fermi_level_per_eV_per_atom": 0.61, "unenhanced_sommerfeld_coefficient_mJ_per_K2_per_mol_of_atoms": 1.44, "density_g_per_cm3": 8.41, "volume_Å3_per_atom": 14.7, "magnetic_order": "none", "dimensions_of_bonding": 3, "is_polar": false, "nearest_neighbours_Å": {"V–V": 2.39, "Nb–Nb": 2.48, "V–Rh": 2.71}, "neighbours": {"Nb": "2 Nb at 2.48 Å, 4 Rh at 2.73 Å and 8 V at 3.00 Å", "V": "6 V (1 at 2.39, 1 at 2.47 and 4 at 3.01 Å), 4 Rh (2 at 2.71 and 2 at 2.77 Å) and 4 Nb at 3.00 Å", "Rh": "8 V (4 at 2.71 and 4 at 2.77 Å) and 4 Nb at 2.73 Å [icosahedron]"}, "lowest_mixture_of_other_formulas": [{"formula": "V3Rh", "space_group": "Pm-3n", "share_of_atoms": 0.667, "formation_energy_eV_per_atom": -0.365, "structure_is_from": "the Materials Project"}, {"formula": "Nb3Rh", "space_group": "Pm-3n", "share_of_atoms": 0.333, "formation_energy_eV_per_atom": -0.315, "structure_is_from": "the Materials Project"}], "energy_above_that_mixture_meV_per_atom": 77}, "structure": {"cell": {"a": 4.865, "c": 4.968}, "sites": [["Nb", "2e", 0, 0, 0.25], ["V", "4k", 0.254, 0.5, 0.5], ["Rh", "2c", 0, 0.5, 0]], "relaxed_in": "r²SCAN", "before_relaxation": {"source": "a calculated one from the Open Quantum Materials Database", "space_group": "P4_2/mmc", "cell": {"a": 4.865, "c": 5.017}, "sites": [["Nb", "2e", 0, 0, 0.25], ["V", "4k", 0.2533, 0.5, 0.5], ["Rh", "2c", 0, 0.5, 0]]}}, "notes_on_the_results": {"notes": ["Another structure of this formula, one built by analogy with a form of Ta₂NbRh, in space group Fm-3m, lies 32 meV per atom above the crystal.", "No lower state came from starting with parallel or opposed spins."]}, "run_times": {"relaxation_and_ground_state": ["The learned potential PET-OMat, first guess at the structure, which DFT may not use (8 atoms): 7 s on 4 vCPUs (AMD EPYC).", "r²SCAN single point, 12 runs: from 9 s (8 atoms, 288 k-points, light settings) to 46 s (8 atoms, 250 k-points, spin-polarised, light settings) on 4 vCPUs (Intel Xeon), summing to 4.7 min.", "r²SCAN relaxation (8 atoms, 320 k-points, 6 steps): 22 s on 4 vCPUs (Intel Xeon).", "r²SCAN single point with band energies (8 atoms, 360 k-points, bands at 193 k-points): 22 s on 4 vCPUs (Intel Xeon).", "Together these used 22 vCPU-minutes."]}}